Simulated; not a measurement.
{"material": "amorphous In₉₀Sn₁₀ oxide", "nominal_atomic_percent": {"In": 35.29, "O": 60.78, "Sn": 3.92}, "how_its_cells_were_made": "The learned potential PET-MAD-S 1.6 cooled 6 melts of about 102 atoms (starting temperature 3300 to 3700 K) at 75 to 660 K/ps, with its pressure corrected to DFT's, to 45% of their starting temperature, and then to 300 K in a few ps. VASP, in r²SCAN+rVV10 without spin, then relaxed each glass's atoms and volume at 0 K. Springs kept the hot anions from pairing. So fast a quench leaves more disorder than a real glass has, and the composition may really crystallise or unmix.", "cell": "Number 1 of 6. One cell's values scatter about the glass's.", "atoms_in_the_cell": {"In": 36, "O": 62, "Sn": 4}, "structure": {"method": "A learned potential's quench, last relaxed in r²SCAN+rVV10 by our DFT code.", "cubic_cell_side_angstrom": 11.067, "positions_angstrom": {"In": [[7.57, 7.39, 0.64], [4.93, 10.44, 0.98], [3.46, 3.95, 5.34], [5.56, 2.82, 3.13], [0.92, 1.23, 7.13], [4.66, 5.74, 2.16], [8.94, 10.44, 6.44], [3.68, 0.32, 3.97], [8.48, 4.65, 9.58], [6.7, 5.96, 5.02], [8.29, 1.84, 0.76], [8.44, 4.85, 2.84], [9.78, 10.22, 9.75], [2.5, 7.13, 7.66], [4.1, 8.55, 4.38], [7.02, 9.32, 3.62], [8.49, 1.32, 3.83], [1.63, 6.24, 4.23], [0.3, 11.03, 2.15], [5.34, 2.46, 11.06], [2.02, 10.45, 10.04], [0.05, 4.99, 1.04], [0.15, 2.25, 9.98], [10.9, 7.28, 9.42], [7.62, 1.5, 8.7], [4.64, 7.82, 10.05], [2.73, 5.07, 10.19], [5.8, 1.45, 6.04], [4.44, 9.95, 7.53], [0.83, 4.27, 7.3], [9.93, 6.88, 6.2], [1.96, 7.85, 1.32], [5.63, 4.83, 8.26], [3.73, 2.05, 8.48], [1.2, 9.29, 5.75], [2.58, 2.1, 1.23]], "O": [[9.38, 6.2, 8.35], [4.2, 2.15, 4.7], [6.45, 0.75, 0.49], [2.32, 9.88, 4.05], [4.17, 1.12, 2.1], [1.76, 2.85, 8.62], [8.37, 8.69, 2.16], [5.05, 4.82, 4.12], [6.94, 6.15, 9.82], [9.99, 3.84, 10.7], [3.67, 6.49, 0.45], [8.59, 10.34, 4.45], [3.65, 1.11, 10.47], [3.01, 9.54, 0.66], [1.44, 1.49, 3.08], [5.11, 9.83, 2.99], [4.43, 3.75, 9.68], [8.57, 8.34, 6.74], [0.43, 0.34, 8.94], [5.87, 8.61, 0.41], [8.31, 10.6, 8.35], [10.41, 4.85, 5.9], [1.02, 6.52, 11.01], [2.33, 5.6, 6.1], [1.52, 2.81, 5.82], [4.04, 6.21, 8.76], [6.49, 1.2, 4.03], [0.13, 7.77, 4.7], [1.63, 3.69, 0.31], [9.29, 1.15, 10.19], [7.57, 3.01, 2.32], [3.15, 8.94, 8.97], [4.99, 10.55, 5.61], [7.23, 3.0, 10.32], [10.33, 2.77, 7.75], [6.01, 7.82, 4.62], [0.49, 7.94, 7.38], [10.37, 3.89, 2.69], [5.6, 0.95, 8.12], [3.22, 7.11, 3.11], [5.87, 8.65, 8.47], [9.51, 0.83, 2.11], [3.14, 8.48, 6.23], [1.29, 5.68, 8.7], [9.99, 2.25, 4.9], [10.98, 10.82, 6.06], [6.68, 6.2, 7.08], [7.74, 4.12, 4.87], [2.87, 0.39, 7.47], [4.71, 3.39, 6.97], [0.57, 6.46, 2.5], [2.09, 4.26, 3.63], [4.49, 3.67, 1.52], [8.74, 8.27, 9.97], [8.82, 6.6, 4.2], [1.04, 0.85, 0.4], [7.65, 3.68, 7.89], [0.26, 9.02, 2.12], [7.95, 1.49, 6.44], [6.7, 6.0, 2.09], [9.31, 6.24, 1.34], [0.35, 9.1, 10.31]], "Sn": [[0.54, 3.03, 4.01], [10.0, 7.67, 2.85], [8.95, 3.36, 6.32], [7.58, 7.6, 8.35]]}}, "density": {"method": "The volume that VASP's r²SCAN+rVV10 gave after the learned potential's quench.", "known_error": "It was 4% from the measured density (root mean square) in 45 oxide glasses and dense films.", "g_per_cm3": 6.86}, "thermal_conductivity": {"method": "Calculated by the harmonic theory of Allen and Feldman, in r²SCAN+rVV10 without spin, by our plane-wave PAW DFT code. That relaxed the cell's atoms again at its volume, to 0.003 eV/Å, and found its force constants by perturbation theory, at 500 eV and Γ. They were interpolated to 4×4×4 wavevectors, with the long-ranged forces of the Born charges. A mode's diffusivity sums its couplings to the others by the heat flux, and we gave that sum's delta function a Gaussian's standard deviation of 0.98 meV, which is four spacings of the lower half of the modes. The modes have Bose–Einstein statistics, and the structure is frozen at every temperature. Anharmonicity, the long free paths of sound waves, any electrons' heat and a film's interfaces are left out.", "known_error": "It usually reads low, and it failed its check on films. For about 55 bulk oxide glasses at room temperature, it gave a median 0.8 of the measured value, and 0.65 to 1.1 for eight in ten. About a quarter of those were measured as diffusivities, which we multiplied by our own heat capacities. For 19 oxide and nitride films the median was 0.8 too, but that range was 0.5 to 1.6, and it predicted the changes between one laboratory's films no better than assuming none. In–Zn and In–Ga–Zn oxides read 0.45 to 0.75, and no oxide of Hf or Zr could be checked. Other temperatures are nearly unchecked, and the cold values can be much lower still, as Si₃N₄'s was at 100 K.", "at_300_k_w_per_m_k": 0.815, "along_x_y_and_z_at_300_k_w_per_m_k": [0.84, 0.814, 0.791], "by_temperature_w_per_m_k": {"100 K": 0.458, "150 K": 0.602, "200 K": 0.701, "250 K": 0.769, "300 K": 0.815, "400 K": 0.87, "500 K": 0.9, "600 K": 0.917}}, "dielectric_response": {"method": "Perturbation theory in r²SCAN+rVV10 by our DFT code, on a shifted 2×2×2 mesh, with the ions' part from the harmonic modes at Γ. One soft mode can dominate that part in a cell.", "known_error": "These weren't themselves checked against measurements. In 356 oxide cells both constants were a median 2% above those of a method in VASP, whose static constant erred by about 25% against measured oxides. That one was 1.6 to 1.8 times too high for five of nine films with much La or Zr, and only 0.4 to 0.6 of the four highest measured constants, those of Nb₂O₅, SrTa₂O₆, LaLuO₃ and a bismuth borate.", "electronic_dielectric_constant": 4.48, "static_dielectric_constant": 16.5, "mean_born_charges_e": {"In": 3.27, "O": -2.15, "Sn": 4.01}}, "notes_on_the_results": {"remarks": ["4 of the 6 melts showed Bragg peaks at first, and ended amorphous only when cooled again, faster."]}, "run_times": ["r²SCAN+rVV10 relaxation, perturbation theory with a field and Allen–Feldman sums in our DFT code (102 atoms): 644 s on 16 vCPUs (AMD EPYC)."]}